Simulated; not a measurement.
{"formula": "C8H24N2O4S", "space_group": "P4_2/nmc", "property": "band gap under pressure", "method": {"name": "r²SCAN+rVV10, from cells of slightly less and more volume with the shape and atoms relaxed, at 0 K", "program": "dft", "known_error": "In our tests of r²SCAN on nine mostly stiff crystals without moments, the gap's dE/d ln V was on average 1.0 eV from the measured one and its dE/dP 7 meV per GPa, though a soft crystal's error per GPa can be many times that."}, "notes": ["Its molecules, chains or layers are only weakly bound to one another, so the modulus, and any slope per GPa, is rough.", "The remaining notes are on the crystal's structure and ground state.", "In a crystal of molecules, the gap in r²SCAN+rVV10 was typically 35 to 45% narrower than by G₀W₀ in our tests."], "values": {"gap_slope_with_pressure_meV_per_GPa": 148, "gap_slope_with_log_volume_eV": -2.92, "least_direct_gap_slope_with_log_volume_eV": -2.92, "hydrostatic_bulk_modulus_GPa": 19.7}, "structure": {"origin_choice": 2, "cell": {"a": 7.384, "c": 10.864}, "sites": [["C", "8g", 0.25, 0.0851, 0.6396], ["C", "8g", 0.25, 0.085, 0.9803], ["H", "8g", 0.25, 0.5321, 0.5787], ["H", "8g", 0.25, 0.5339, 0.0396], ["H", "16h", 0.0894, 0.1281, 0.1963], ["H", "16h", 0.0915, 0.1286, 0.4235], ["O", "8g", 0.25, 0.5855, 0.329], ["N", "4d", 0.25, 0.25, 0.0601], ["S", "2a", 0.75, 0.25, 0.75]], "relaxed_in": "r²SCAN+rVV10", "starting_structure": "a measured one from the Crystallography Open Database"}, "ground_state": {"method": "r²SCAN+rVV10", "program": "dft", "energy_above_hull_meV_per_atom": 127, "band_gap_eV": 4.57, "magnetic_order": "none"}, "notes_on_the_results": {"notes": ["With 2% less and more volume (steps of 0.02 in ln V), and the shape and atoms relaxed, the pressure changes by +0.42 and −0.37 GPa, which is a bulk modulus of 19.7 GPa. Each 1% of volume changes a by 0.37% and c by 0.27%.", "The r²SCAN+rVV10 gap changes by +58 meV when squeezed and by −58 meV when stretched, so dE/d ln V is −2.92 eV and dE/dP is 148.2 meV per GPa.", "The gap stays direct, so the least direct gap has nearly the same slope.", "The remaining notes are on the crystal's structure and ground state.", "Its volume ends 5% smaller than in the measured structure from which it began. The calculation leaves out thermal and zero-point expansion."]}, "run_times": {"this_property": ["r²SCAN+rVV10 relaxation in a fixed cell, 5 runs (78 atoms, 64 k-points): from 7 s (1 step) to 41 s (6 steps) on 16 vCPUs, summing to 2.1 min.", "r²SCAN+rVV10 single point with band energies, 3 runs (78 atoms, bands at 21 k-points): from 12 s (3×3×3 k-mesh) to 23 s (36 k-points) on 16 vCPUs (Intel Xeon), summing to 56 s.", "Together these used 48 vCPU-minutes."]}}